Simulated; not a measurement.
{"formula": "Rh8Zn", "space_group": "I4/mmm", "property": "magnetic ground state among collinear orders", "method": {"name": "r²SCAN", "program": "dft", "known_error": "On metals with no moment on V to Ni or in an f shell in our tests, it told rightly whether a magnet has a net moment or is an antiferromagnet in 4 of 7, gave moments to 7 of 18 that have no magnetic order, and made weak magnets' moments several times too large. Its competing phases and elements may have used any of our builds. Put on one zero, their energies agreed within 0.13 meV per atom in nine of ten, but about one magnetic run in fifty ended in another state."}, "notes": ["The moments are spins alone, and a site's is that within a sphere whose radius is about 0.4 of its atom's shortest bond.", "A label such as Rh1 counts that element's sites, in the structure's order."], "caution": "Some of these results are doubtful; see the notes after them.", "structure": {"cell": {"a": 8.076, "c": 3.802}, "sites": [["Rh", "8h", 0.3324, 0.3324, 0], ["Rh", "8i", 0.334, 0, 0], ["Zn", "2a", 0, 0, 0]], "relaxed_in": "r²SCAN", "starting_structure": "a calculated one from the Open Quantum Materials Database"}, "values": {"magnetic_order": "ferromagnetic", "kind_of_order_is_decided_in_this_method": true, "net_moment_μB_per_formula_unit": 3.58, "magnetisation_T": 0.34, "site_moments_μB": {"Rh1": 0.52, "Rh2": 0.39}, "spin_polarisation_at_fermi_level_percent": -3, "list_of_orders": [{"order": "parallel spins", "energy_meV_per_magnetic_atom": 0}, {"order": "no moments", "energy_meV_per_magnetic_atom": 7.4}]}, "ground_state": {"method": "r²SCAN", "program": "dft", "energy_above_hull_meV_per_atom": 58}, "notes_on_the_results": {"notes": ["By their coarse meshes of k-points, the list's energies can be several meV off.", "The polarisation is averaged over about 0.1 eV, and is negative since it favours the minority spin.", "DFT often gives a metal weak moments that the real one lacks, so this one's may not be real.", "This is the lowest state found from ten collinear starts. The list's distances and energies, per Rh, are from rougher runs with fewer k-points, on the structure relaxed from parallel spins. With the two compared states relaxed and with the full k-points, the best other state lies 6.2 meV per Rh higher.", "The ground state leaves out spin–orbit coupling, which is strong on Rh, and can change or remove the moments, and with them the order and any gap."]}}